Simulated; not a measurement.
{"material": "amorphous SiO₂/largely crystalline HfO₂ with an oxide layer of 75% Sc and 25% Zr", "family": "dipole layers between amorphous silica and largely crystalline hafnia", "design": {"dopant": "Sc", "codopant": "Zr", "share": 25}, "added_cations_1e14_per_cm2": {"Sc": 5.44, "Zr": 1.81}, "method": "Learned potentials made this structure. NEP89 quenched the two films, and PET-MAD relaxed them, and then, with every mass set to 25 u, melted the middle of the stack at 5000 K, held it at 3200 K for 4.5 ps, cooled it to 1400 K in 9 ps and then to 100 K, and relaxed it. r²SCAN at 500 eV (PAW, Γ point, dipole correction) then relaxed it for up to 12 steps, towards 0.12 eV/Å. Atoms tagged 0 stayed where the potentials put them, and those tagged 2 moved as one body. The undoped stacks' and crystalline oxides' values were calculated beforehand in the DFT code, with the same PAW files. A threshold shift is the vacuum step of a blank, which is the same stack with a layer of HfO₂, less this stack's.", "check_against_measurements": "This method missed its check: for six elements, differences between mean shifts were 0.32 V off, where 0.25 was allowed and predicting no change gives 0.44. That supports a large change's direction, and not its size. The other quantities are unchecked. Measured with Sc alone, in other stacks: −0.05 V for a whole film of its oxide, with fixed charge taken out (Adachi et al., ECS Transactions 11(4), 157, 2007). No measured shift was compared for Zr.", "limits": "There is no silicon channel, gate metal or fixed charge, and the layer was put at the interface by hand. The potentials have no explicit long-range electrostatics. PET-MAD's energies favour large dipoles more than r²SCAN's do, so it probably exaggerates differences between layers. The slab's free faces can set its gap. The melt's height is fixed by an assumed volume for each oxide, which the added thickness mostly repeats.", "note": "This is one small glass. Its step scatters from glass to glass by 0.6 to 1.2 V, depending on the layer, so only the mean of many is a prediction. A state's shares are as the DFT code divides it among the atoms, and another division would give other shares.", "zero_of_the_shifts": "The blank only adds HfO₂ to HfO₂, which should shift nothing, yet its vacuum step lies 0.26 ± 0.05 V from that of the stack with no layer, for an unknown cause. So the zero of these shifts is unsure by about that much, and those from the blank were mostly more negative than the measured ones. This layer's mean shift is negative from the blank and positive from the stack with no layer, so the calculation doesn't show which way it moves a threshold.", "threshold_shift_of_all_cells_V": {"mean": -0.124, "standard_error": 0.065, "cells": 127, "mean_from_the_stack_with_no_layer": 0.14}, "r2SCAN": {"vacuum_step_hafnia_less_silica_eV": -0.565, "slab_gap_eV": 4.238, "highest_filled_state_shares": {"Si": 0.0, "O": 0.93, "Hf": 0.04, "Sc": 0.03, "Zr": 0.0}, "lowest_empty_state_shares": {"Si": 0.01, "O": 0.4, "Hf": 0.26, "Sc": 0.08, "Zr": 0.24}, "threshold_shift_V": -0.056, "largest_force_left_eV_per_angstrom": 0.039, "dopants": {"Sc": {"effective_coordination_number": 4.67, "oxygen_bond_angstrom": 2.051, "share_of_its_oxygens_on_Si": 0.5, "share_of_its_oxygens_on_Hf": 0.67}, "Zr": {"effective_coordination_number": 6.09, "oxygen_bond_angstrom": 2.109, "share_of_its_oxygens_on_Si": 0.08, "share_of_its_oxygens_on_Hf": 0.92}}, "Si_O_Si_bridges": 41, "oxygens_on_one_Si": 14, "O_O_bonds": 0}, "structure_from_the_learned_potentials": {"cell_angstrom": [10.5, 10.5, 29.0], "elements": "Si O O Si Si O O O O Si O O O Si O Si O Si O O O O Si O Si Si Si Si O O Si O O O Si Si Si Si O O O O Si O O O Si O O O O O O O O Si O O O O O O O O O Si O Si O Si O Si O O O Hf O O Hf O Hf Hf Hf O O Hf Hf O Hf O O O Hf O Hf O O O O O Hf Hf O O Hf O Hf O O O O O O Hf Hf O O Hf O O O O O Hf O Hf O O O Hf O Hf O O O Hf Hf O O Hf O O O O O O Sc O O O Sc O Sc Sc O Zr O O O Sc O Zr Sc O O", "tags": "011110101110101011011100011100110011010010000101001111111101111000100001212211212121211222211211112122212211112111122122121122222212211212112121111111111111111111111", "positions_angstrom": [[6.169, 8.598, 8.536], [0.672, 10.276, 11.924], [10.047, 3.279, 9.698], [0.154, 8.796, 11.57], [9.83, 7.246, 14.212], [3.147, 6.063, 6.777], [3.026, 6.035, 11.508], [7.966, 6.501, 6.033], [5.535, 8.067, 9.926], [6.003, 5.101, 14.648], [10.115, 8.25, 12.97], [3.481, 0.656, 8.196], [9.207, 5.971, 13.417], [1.668, 5.991, 7.467], [6.689, 8.649, 12.29], [1.436, 3.488, 6.168], [4.608, 4.971, 13.716], [6.844, 10.044, 13.123], [7.749, 8.847, 8.727], [3.276, 1.502, 11.641], [5.312, 0.995, 10.2], [1.551, 7.965, 11.299], [9.06, 3.06, 6.513], [9.16, 4.525, 7.158], [2.323, 1.757, 8.384], [0.079, 3.999, 11.035], [8.9, 4.427, 13.661], [1.772, 6.509, 10.581], [2.502, 4.258, 5.154], [5.231, 5.897, 5.377], [8.67, 7.76, 9.476], [7.266, 4.381, 13.886], [0.892, 1.212, 8.906], [1.892, 6.64, 8.946], [6.386, 7.508, 11.191], [1.858, 1.033, 15.177], [6.396, 6.218, 6.52], [4.357, 5.299, 12.115], [6.425, 4.864, 7.458], [9.197, 1.808, 7.547], [0.67, 6.815, 14.972], [5.918, 7.503, 7.376], [6.14, 3.351, 6.881], [2.119, 2.193, 6.832], [5.834, 2.175, 7.95], [2.88, 2.903, 9.39], [3.899, 4.96, 5.804], [5.628, 6.218, 11.778], [10.445, 3.09, 5.573], [4.702, 3.563, 6.132], [4.503, 6.573, 17.876], [3.88, 9.536, 11.534], [0.454, 5.567, 10.855], [1.464, 3.3, 11.573], [9.465, 3.626, 12.249], [4.533, 0.49, 11.518], [9.716, 3.801, 14.876], [9.11, 0.964, 10.216], [7.493, 2.953, 5.998], [4.215, 3.866, 11.399], [7.804, 6.969, 10.598], [9.824, 8.573, 10.235], [9.203, 1.014, 20.017], [9.209, 6.753, 8.364], [0.376, 6.528, 6.546], [5.028, 0.92, 8.615], [2.922, 5.459, 16.008], [9.854, 1.72, 9.029], [5.696, 10.062, 8.115], [9.309, 6.097, 6.916], [1.32, 4.409, 7.527], [2.959, 2.924, 11.01], [7.317, 10.128, 22.028], [0.184, 8.682, 18.2], [2.063, 2.393, 23.793], [5.567, 3.764, 22.318], [7.327, 5.976, 18.13], [2.015, 3.408, 20.195], [3.819, 6.348, 23.421], [1.896, 8.737, 20.186], [2.067, 3.763, 22.32], [1.397, 6.442, 16.779], [9.066, 9.014, 22.321], [10.28, 3.304, 17.922], [5.569, 5.203, 23.844], [7.302, 7.342, 19.755], [0.389, 2.194, 19.581], [7.315, 7.602, 21.837], [0.319, 6.35, 23.421], [0.314, 7.602, 21.836], [9.066, 7.644, 23.794], [6.554, 9.803, 14.703], [10.019, 2.254, 16.13], [5.568, 10.453, 23.844], [3.752, 2.331, 19.698], [2.069, 6.433, 19.134], [5.412, 1.058, 19.76], [9.038, 3.507, 20.188], [2.064, 7.643, 23.796], [9.018, 8.746, 20.193], [2.066, 9.014, 22.322], [7.318, 6.349, 23.42], [3.811, 7.602, 21.837], [7.465, 8.674, 18.04], [0.317, 1.1, 23.418], [0.317, 10.127, 22.03], [1.922, 9.807, 18.138], [5.776, 8.761, 20.163], [7.228, 3.41, 18.174], [4.093, 3.4, 17.972], [0.313, 2.351, 21.834], [8.188, 1.771, 15.891], [4.794, 2.074, 15.091], [8.93, 4.781, 18.609], [7.267, 2.093, 19.766], [9.067, 10.452, 23.844], [3.81, 2.351, 21.835], [4.56, 0.003, 15.263], [0.318, 4.878, 22.031], [2.067, 10.452, 23.845], [1.855, 2.596, 15.655], [5.564, 2.394, 23.79], [5.546, 6.227, 20.065], [3.777, 7.473, 19.637], [2.07, 5.201, 23.846], [3.817, 1.1, 23.419], [9.064, 2.394, 23.79], [3.817, 4.878, 22.031], [5.564, 7.644, 23.792], [9.067, 3.765, 22.318], [10.301, 6.051, 17.914], [7.318, 1.101, 23.417], [3.816, 10.127, 22.031], [8.825, 7.924, 15.24], [7.434, 0.702, 18.268], [5.566, 9.015, 22.32], [5.714, 9.939, 18.415], [7.312, 2.354, 21.834], [2.194, 1.047, 19.289], [0.322, 7.314, 19.723], [9.068, 5.203, 23.844], [9.043, 6.193, 20.085], [7.318, 4.88, 22.028], [5.559, 3.563, 20.173], [2.392, 8.102, 16.858], [0.123, 0.753, 17.819], [4.098, 7.328, 15.938], [5.174, 0.808, 17.058], [5.582, 0.543, 12.77], [2.603, 0.198, 16.39], [6.422, 2.28, 16.467], [5.712, 4.324, 16.059], [7.086, 8.183, 15.976], [9.689, 1.146, 12.075], [0.287, 0.808, 14.882], [5.554, 4.92, 18.47], [6.07, 6.661, 15.084], [3.796, 9.297, 18.721], [2.811, 0.516, 13.977], [2.609, 9.277, 12.923], [5.23, 8.887, 16.591], [9.1, 10.054, 18.621], [3.627, 3.545, 15.95], [3.766, 8.645, 14.374], [8.239, 0.255, 12.848]]}, "structure_after_r2SCAN": {"cell_angstrom": [10.5, 10.5, 29.0], "elements": "Si O O Si Si O O O O Si O O O Si O Si O Si O O O O Si O Si Si Si Si O O Si O O O Si Si Si Si O O O O Si O O O Si O O O O O O O O Si O O O O O O O O O Si O Si O Si O Si O O O Hf O O Hf O Hf Hf Hf O O Hf Hf O Hf O O O Hf O Hf O O O O O Hf Hf O O Hf O Hf O O O O O O Hf Hf O O Hf O O O O O Hf O Hf O O O Hf O Hf O O O Hf Hf O O Hf O O O O O O Sc O O O Sc O Sc Sc O Zr O O O Sc O Zr Sc O O", "tags": "011110101110101011011100011100110011010010000101001111111101111000100001212211212121211222211211112122212211112111122122121122222212211212112121111111111111111111111", "positions_angstrom": [[6.169, 8.598, 8.536], [0.602, 10.146, 11.925], [10.007, 3.296, 9.63], [0.022, 8.717, 11.513], [9.513, 7.214, 14.052], [3.147, 6.063, 6.777], [2.991, 5.978, 11.412], [7.966, 6.501, 6.033], [5.551, 8.034, 9.914], [5.8, 4.947, 14.559], [9.718, 8.179, 12.763], [3.481, 0.656, 8.196], [8.852, 5.92, 13.32], [1.668, 5.991, 7.467], [6.534, 8.507, 12.358], [1.436, 3.488, 6.168], [4.429, 4.916, 13.608], [6.664, 9.957, 13.099], [7.749, 8.847, 8.727], [3.149, 1.429, 11.5], [5.304, 1.011, 10.196], [1.409, 7.828, 11.366], [9.06, 3.06, 6.513], [9.16, 4.525, 7.158], [2.323, 1.757, 8.384], [-0.012, 3.944, 11.015], [8.688, 4.36, 13.587], [1.696, 6.435, 10.559], [2.502, 4.258, 5.154], [5.231, 5.897, 5.377], [8.665, 7.761, 9.454], [7.054, 4.211, 13.802], [0.892, 1.212, 8.906], [1.892, 6.64, 8.946], [6.367, 7.426, 11.177], [1.56, 0.915, 14.865], [6.396, 6.218, 6.52], [4.306, 5.227, 12.006], [6.425, 4.864, 7.458], [9.197, 1.808, 7.547], [0.373, 6.765, 14.76], [5.918, 7.503, 7.376], [6.14, 3.351, 6.881], [2.119, 2.193, 6.832], [5.834, 2.175, 7.95], [2.841, 2.949, 9.342], [3.899, 4.96, 5.804], [5.617, 6.082, 11.658], [10.445, 3.09, 5.573], [4.702, 3.563, 6.132], [4.154, 6.412, 17.66], [3.756, 9.483, 11.268], [0.379, 5.51, 10.823], [1.389, 3.263, 11.549], [9.366, 3.58, 12.217], [4.41, 0.425, 11.401], [9.496, 3.807, 14.846], [9.174, 0.99, 10.273], [7.493, 2.953, 5.998], [4.163, 3.777, 11.343], [7.829, 6.989, 10.609], [9.877, 8.588, 10.077], [8.826, 0.811, 19.748], [9.209, 6.753, 8.364], [0.376, 6.528, 6.546], [5.028, 0.92, 8.615], [2.597, 5.296, 15.766], [9.854, 1.72, 9.029], [5.696, 10.062, 8.115], [9.309, 6.097, 6.916], [1.32, 4.409, 7.527], [2.872, 2.891, 10.961], [6.921, 9.908, 21.786], [-0.183, 8.525, 17.97], [1.668, 2.172, 23.552], [5.172, 3.544, 22.076], [6.954, 5.799, 17.919], [1.632, 3.202, 19.956], [3.423, 6.127, 23.179], [1.521, 8.5, 19.946], [1.671, 3.542, 22.078], [1.065, 6.252, 16.562], [8.671, 8.794, 22.079], [9.957, 3.147, 17.728], [5.174, 4.982, 23.602], [6.919, 7.145, 19.531], [0.026, 2.009, 19.359], [6.92, 7.382, 21.595], [-0.077, 6.129, 23.179], [-0.082, 7.381, 21.594], [8.671, 7.423, 23.552], [6.337, 9.781, 14.679], [9.746, 2.12, 15.947], [5.173, 10.232, 23.602], [3.38, 2.129, 19.455], [1.679, 6.236, 18.842], [5.039, 0.861, 19.557], [8.652, 3.304, 19.948], [1.668, 7.422, 23.554], [8.637, 8.552, 19.944], [1.67, 8.793, 22.08], [6.923, 6.129, 23.178], [3.416, 7.381, 21.596], [7.095, 8.508, 17.851], [-0.078, 0.879, 23.176], [-0.079, 9.906, 21.788], [1.55, 9.622, 17.847], [5.368, 8.547, 19.919], [6.859, 3.23, 17.969], [3.7, 3.256, 17.764], [-0.082, 2.13, 21.592], [7.926, 1.693, 15.654], [4.547, 1.939, 14.904], [8.562, 4.613, 18.38], [6.893, 1.904, 19.533], [8.671, 10.232, 23.602], [3.415, 2.13, 21.593], [4.269, -0.133, 15.08], [-0.077, 4.658, 21.789], [1.672, 10.231, 23.603], [1.584, 2.424, 15.476], [5.169, 2.174, 23.548], [5.161, 6.02, 19.857], [3.385, 7.29, 19.395], [1.674, 4.981, 23.604], [3.422, 0.88, 23.177], [8.669, 2.174, 23.548], [3.422, 4.657, 21.789], [5.169, 7.423, 23.55], [8.672, 3.544, 22.076], [9.91, 5.89, 17.65], [6.922, 0.88, 23.175], [3.421, 9.906, 21.789], [8.551, 7.939, 15.092], [7.033, 0.549, 17.985], [5.171, 8.794, 22.078], [5.316, 9.763, 18.212], [6.917, 2.133, 21.592], [1.802, 0.861, 19.012], [-0.063, 7.128, 19.473], [8.673, 4.982, 23.602], [8.671, 5.991, 19.858], [6.922, 4.659, 21.786], [5.171, 3.355, 19.939], [2.072, 7.906, 16.636], [-0.273, 0.578, 17.49], [3.784, 7.156, 15.722], [4.708, 0.672, 16.903], [5.35, 0.385, 12.73], [2.154, -0.027, 16.073], [6.131, 2.063, 16.3], [5.425, 4.15, 15.929], [6.786, 8.065, 15.832], [9.623, 1.028, 12.224], [-0.003, 0.866, 14.387], [5.184, 4.737, 18.266], [5.863, 6.5, 14.99], [3.401, 9.128, 18.494], [2.606, 0.418, 13.745], [2.504, 9.173, 12.68], [4.889, 8.73, 16.393], [8.722, 9.873, 18.362], [3.342, 3.396, 15.747], [3.575, 8.504, 14.157], [8.026, 0.188, 12.755]]}, "run_times": ["melt and quench of 2 cells with the learned potential PET-MAD, 64 runs (165 atoms): 1,986 to 4,777 s each on 4 vCPUs (AMD EPYC, Intel Xeon).", "r²SCAN relaxation, 128 runs (165 atoms): 116 to 967 s each on 16 vCPUs (AMD EPYC, Intel Xeon).", "HSE06 single point, 4 runs (165 atoms): 430 to 681 s each on 16 vCPUs (AMD EPYC)."]}